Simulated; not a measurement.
{"formula": "Tl2AgAsSe4", "space_group": "P1", "property": "orbital make-up of the electronic states", "method": {"name": "r²SCAN+rVV10, with Löwdin's projections of the states", "program": "our DFT code", "known_error": "In our tests on 61 crystals, our DFT code and VASP agreed within 0.05 eV on a centre and 1 point on a share nine times in ten, but another choice of orbitals often changes a share by 10 to 60% of itself, and typically moves a centre by 0.1 eV, or by 0.3 for an early metal's d and 0.7 for a metal's p."}, "notes": ["Our DFT code projects the states on free atoms' orbitals, made orthogonal by Löwdin's method, and our own script averages over energy, so counts and shares are approximate.", "A shell's centre is the mean energy of the middle 80% of its filled states, over all its element's atoms, and its marks are the means around their 10% and 90% points. Its count includes its share of the bonds, so a formally empty shell has one too.", "Energies are from the valence-band top, and states are counted down to −12 eV, or −17 for Tl 6s, Tl 6p, As 4s, As 4p and Se 4p. A shell may have gaps between its marks, so its centre is a mean and needn't be a level. Weight in a distant band can pull a mark far out, and the centre too.", "The shares of the highest filled and the lowest empty state are means over any states that are degenerate with them. Those within 0.3 eV can differ, since a flatter band nearby can outweigh that state.", "The rest of the states lies in shells that aren't named, such as most elements' outer s, or in no orbital, as between the atoms. Most metals' empty p shells aren't projected on, so their neighbours' counts and shares take in part of that weight.", "These states are calculated without spin–orbit coupling, which would split Se 4p and Tl 6p.", "The remaining notes are on the crystal's structure and ground state.", "r²SCAN+rVV10 puts Cu's and Ag's filled d levels too high, so such a compound's gap is typically 0.6 to 1.1 eV too narrow, and can close.", "With spin–orbit coupling a gap in r²SCAN+rVV10 is usually too narrow, so it needn't be nearer the real one than the gap without."], "caution": "The crystal's structure or ground state is in some doubt; see the notes after the results.", "structure": {"cell": {"a": 6.436, "b": 6.779, "c": 6.616, "alpha": 119.26, "beta": 102.52, "gamma": 107.52}, "sites": [["Tl", "1a", 0, 0, 0], ["Tl", "1a", 0.2355, 0.6304, 0.6083], ["Ag", "1a", 0.9541, 0.2123, 0.6702], ["As", "1a", 0.6341, 0.5227, 0.1071], ["Se", "1a", 0.3475, 0.163, 0.6891], ["Se", "1a", 0.604, 0.896, 0.2102], ["Se", "1a", 0.5992, 0.449, 0.411], ["Se", "1a", 1.0197, 0.5969, 1.1057]], "relaxed_in": "r²SCAN+rVV10", "starting_structure": "a calculated one from the Alexandria database"}, "values": {"filled_shells": {"Tl 6s": {"electrons_per_atom": 1.9, "centre_eV": -4.53, "lower_mark_eV": -6.1, "upper_mark_eV": -0.7}, "Tl 6p": {"electrons_per_atom": 1.1, "centre_eV": null, "lower_mark_eV": null, "upper_mark_eV": -0.8}, "Ag 4d": {"electrons_per_atom": 9.8, "centre_eV": -3.59, "lower_mark_eV": -4.5, "upper_mark_eV": -2.0}, "As 4s": {"electrons_per_atom": 1.5, "centre_eV": -12.15, "lower_mark_eV": -15.0, "upper_mark_eV": -8.1}, "As 4p": {"electrons_per_atom": 2.9, "centre_eV": null, "lower_mark_eV": null, "upper_mark_eV": -2.4}, "Se 4p": {"electrons_per_atom": 4.4, "centre_eV": -2.3, "lower_mark_eV": -5.6, "upper_mark_eV": -0.4}}, "shares_within_0.3_eV_of_the_valence_band_top_percent": {"Se 4p": 75, "Tl 6s": 10, "Ag 4d": 7, "Tl 6p": 4, "As 4p": 1, "the rest": 3}, "shares_within_0.3_eV_of_the_conduction_band_bottom_percent": {"Se 4p": 56, "As 4s": 18, "Tl 6p": 16, "Ag 4d": 2, "As 4p": 1, "Tl 6s": 1, "the rest": 6}, "shares_of_the_highest_filled_state_percent": {"Se 4p": 72, "Tl 6s": 13, "Ag 4d": 10, "Tl 6p": 2, "As 4p": 1, "the rest": 2}, "shares_of_the_lowest_empty_state_percent": {"Se 4p": 54, "As 4s": 20, "Tl 6p": 15, "Ag 4d": 2, "Tl 6s": 1, "As 4p": 1, "the rest": 7}}, "ground_state": {"method": "r²SCAN+rVV10", "program": "our DFT code", "energy_above_hull_meV_per_atom": 13, "magnetic_order": "none"}, "notes_on_the_results": {"notes": ["Part of Tl 6p lies far down, among the s bands, which pull its lower mark down to −12.8 eV, and can pull its centre too, which comes out at −3.79 eV, so neither is given as a value.", "Part of As 4p lies far down, among the s bands, which pull its lower mark down to −12.9 eV, and can pull its centre too, which comes out at −5.63 eV, so neither is given as a value.", "The remaining notes are on the crystal's structure and ground state.", "The crystal's relaxation moved far from the starting structure."]}, "run_times": {"this_property": ["Our DFT code, r²SCAN+rVV10 single point with density of states (8 atoms, 5×5×5 k-mesh, 1,210-point k-mesh for the density of states): 1.8 min on 16 vCPUs (Intel Xeon)."]}}